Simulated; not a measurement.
{"material": "amorphous Al₂Hf₂O₇ on SiGe", "family": "amorphous insulators on silicon, germanium and other cubic channels", "design": {"channel": "SiGe", "host": "Al", "guest": "Hf", "share": 0.5, "nitrogen": 0}, "what": "one periodic stack of amorphous Al₂Hf₂O₇ and SiGe(001), with two interfaces", "formula": "Al24Hf24Ge44O100Si44", "method": "A stack is periodic, with two abrupt interfaces on SiGe(001), and has no native oxide, interlayer, hydrogen or fixed charge. The insulator has just enough extra anions to take the electrons of the faces' cut bonds. The channel is an unstrained, ordered cell of eight atoms, and not a random alloy. The insulator was melted and quenched between the faces by the learned potential PET-MAD, with every mass set to 25 u, under restraints that keep the channel whole, its back bonds free of anions, the anions apart and the film unpolarised. Then r²SCAN relaxed it for up to about eight steps at one k-point, with the channel's inner planes held, and lined up the two sides by the potentials at their atoms. The insulator's edges are medians over 6 cells of the glass alone, which PET-MAD quenched and r²SCAN relaxed. They are from PBE0 with 1/ε∞ of exact exchange, in one snapshot of PET-MAD's zero-point and 300 K vibrations. The channel's edges are HSE06's at r²SCAN's lattice, with the valence edge raised as spin–orbit coupling raises r²SCAN's. The code is our DFT code, but for the channel's lattice and spin–orbit shift and the glass's ε∞, which are VASP's.", "check_against_measurements": {"summary": "This method failed its check, against internal photoemission from one group on 12 channels and photoemission from seven groups on silicon. Between channels, a change in the insulator's conduction edge over the channel's valence edge was 0.68 eV off (root mean square), where 0.5 was allowed and predicting no change gives 0.70. A change of insulator was 0.69 eV off for electrons, against 0.64, and 0.87 for holes, against 0.92. Without silica, both were about twice as far off as predicting no change. Against internal photoemission, the conduction edges of insulators other than silica lay 0.5 eV too low on silicon, on average, and 0.5 eV too high on germanium. Barriers for holes were 0.7 eV too high on average, and Al₂O₃'s and HfO₂'s on silicon 0.9 to 2.3 eV too high. Nine of the alloy channels weren't compared, SiGe among them. The channel's gap, which the barrier for electrons subtracts, is unchecked, as are the density, the permittivity and the bonds.", "properties": {}}, "caveats": ["The potential feels no long-range field, and it sets where the ions near the interface end up, and so the interface's dipole. Melting eight pairs again in r²SCAN moved their mean barriers by up to 0.7 eV, and the standard errors leave that out.", "A stack has a gap if r²SCAN gives it over 0.3 eV at its one k-point. The others are averaged in, and the mean is unsound if they are the majority.", "By our own rule, a cell is partly crystallised if its cations' strongest Bragg peak is over half a perfect crystal's. Glassy ones have 0.15 to 0.4 of it, and some lie between.", "The hybrid's gaps of these glasses can miss those of real films by about 2 eV either way. Silica's is 9.9 eV against a measured 8.9 (Afanas'ev and Stesmans, 2000)."], "this_stack": {"electron_barrier_ev": 2.095, "hole_barrier_ev": 3.666, "r2scan_gap_at_one_k_point_ev": 1.148}, "mean_of_all_stacks": {"electron_barrier_ev": 2.212, "hole_barrier_ev": 3.549, "percent_with_a_gap": 90.0}, "partly_crystallised": false, "strongest_bragg_peak_of_the_cations": 0.219, "mean_atom_of_the_channel_faces": {"bonds_to_insulator_anions": 2.0, "bonds_to_insulator_cations": 0.0, "bonds_along_the_face": 0.0, "share_with_under_four_bonds": 0.0}, "largest_force_left_ev_angstrom": 0.055, "quench_ps": 13.8, "structure_from_learned_potential": {"lattice_angstrom": [[11.106, 0.0, 0.0], [0.0, 11.106, 0.0], [0.0, 0.0, 31.931]], "sites_fractional": [["Si", 0.997, 0.9985, 0.4363], ["Ge", 0.2201, 0.2294, 0.4361], ["Si", 0.9888, 0.4685, 0.4355], ["Ge", 0.2827, 0.8011, 0.4392], ["Si", 0.5169, 0.9849, 0.4386], ["Ge", 0.7662, 0.2694, 0.4305], ["Si", 0.5342, 0.5088, 0.4395], ["Ge", 0.7367, 0.7268, 0.4362], ["Si", 0.1191, 0.3695, 0.3892], ["Ge", 0.3927, 0.1248, 0.3971], ["Si", 0.1328, 0.8923, 0.3911], ["Ge", 0.3793, 0.6225, 0.4003], ["Si", 0.6271, 0.3852, 0.3887], ["Ge", 0.8769, 0.1174, 0.3904], ["Si", 0.6277, 0.8698, 0.391], ["Ge", 0.8914, 0.6226, 0.3943], ["Si", 0.9991, 0.2458, 0.3469], ["Ge", 0.2587, 0.0108, 0.3482], ["Si", 0.0112, 0.7551, 0.3502], ["Ge", 0.2505, 0.5037, 0.3509], ["Si", 0.5042, 0.2535, 0.3493], ["Ge", 0.7462, 0.9978, 0.3475], ["Si", 0.4996, 0.7438, 0.3502], ["Ge", 0.7559, 0.5088, 0.3475], ["Si", 0.1223, 0.125, 0.3043], ["Ge", 0.3778, 0.375, 0.3043], ["Si", 0.1223, 0.625, 0.3043], ["Ge", 0.3778, 0.875, 0.3043], ["Si", 0.6223, 0.125, 0.3043], ["Ge", 0.8778, 0.375, 0.3043], ["Si", 0.6223, 0.625, 0.3043], ["Ge", 0.8778, 0.875, 0.3043], ["Si", 0.0027, 0.0, 0.2609], ["Ge", 0.2472, 0.25, 0.2609], ["Si", 0.0027, 0.5, 0.2609], ["Ge", 0.2472, 0.75, 0.2609], ["Si", 0.5027, 0.0, 0.2609], ["Ge", 0.7472, 0.25, 0.2609], ["Si", 0.5027, 0.5, 0.2609], ["Ge", 0.7472, 0.75, 0.2609], ["Si", 0.1223, 0.375, 0.2174], ["Ge", 0.3778, 0.125, 0.2174], ["Si", 0.1223, 0.875, 0.2174], ["Ge", 0.3778, 0.625, 0.2174], ["Si", 0.6223, 0.375, 0.2174], ["Ge", 0.8778, 0.125, 0.2174], ["Si", 0.6223, 0.875, 0.2174], ["Ge", 0.8778, 0.625, 0.2174], ["Si", 0.0027, 0.25, 0.1739], ["Ge", 0.2472, 0.0, 0.1739], ["Si", 0.0027, 0.75, 0.1739], ["Ge", 0.2472, 0.5, 0.1739], ["Si", 0.5027, 0.25, 0.1739], ["Ge", 0.7472, 0.0, 0.1739], ["Si", 0.5027, 0.75, 0.1739], ["Ge", 0.7472, 0.5, 0.1739], ["Si", 0.1223, 0.125, 0.1304], ["Ge", 0.3778, 0.375, 0.1304], ["Si", 0.1223, 0.625, 0.1304], ["Ge", 0.3778, 0.875, 0.1304], ["Si", 0.6223, 0.125, 0.1304], ["Ge", 0.8778, 0.375, 0.1304], ["Si", 0.6223, 0.625, 0.1304], ["Ge", 0.8778, 0.875, 0.1304], ["Si", 0.0076, 0.9979, 0.0857], ["Ge", 0.2461, 0.2511, 0.0862], ["Si", 0.0023, 0.5021, 0.0873], ["Ge", 0.2512, 0.7501, 0.0836], ["Si", 0.5063, 0.9961, 0.0882], ["Ge", 0.7463, 0.2516, 0.0887], ["Si", 0.5004, 0.5063, 0.0844], ["Ge", 0.7479, 0.7477, 0.0844], ["Si", 0.1168, 0.376, 0.0434], ["Ge", 0.3926, 0.1324, 0.0477], ["Si", 0.1299, 0.8809, 0.0386], ["Ge", 0.386, 0.6342, 0.0354], ["Si", 0.6296, 0.3818, 0.0447], ["Ge", 0.8805, 0.1289, 0.0475], ["Si", 0.6164, 0.8715, 0.0416], ["Ge", 0.8896, 0.6307, 0.0415], ["Si", 0.975, 0.2667, 0.0019], ["Ge", 0.2842, 0.0062, 0.9994], ["Si", 0.0291, 0.7346, 0.9957], ["Ge", 0.2275, 0.5156, 0.9983], ["Si", 0.5349, 0.234, 0.0049], ["Ge", 0.7356, 0.0198, 0.0056], ["Si", 0.4837, 0.7889, 0.9883], ["Ge", 0.7767, 0.4831, 0.0003], ["O", 0.9634, 0.5905, 0.798], ["O", 0.4052, 0.7878, 0.7637], ["O", 0.7902, 0.4883, 0.7306], ["O", 0.0058, 0.4454, 0.5557], ["Hf", 0.1829, 0.4911, 0.7929], ["Al", 0.5002, 0.6622, 0.5777], ["O", 0.8188, 0.9439, 0.7057], ["O", 0.1709, 0.7003, 0.62], ["O", 0.9099, 0.8544, 0.798], ["O", 0.585, 0.549, 0.5517], ["O", 0.2441, 0.1677, 0.6614], ["Hf", 0.4762, 0.3895, 0.7418], ["O", 0.4388, 0.3385, 0.6838], ["Al", 0.5087, 0.1392, 0.5857], ["O", 0.5125, 0.572, 0.7137], ["O", 0.6052, 0.2346, 0.5538], ["Al", 0.7379, 0.4843, 0.9003], ["O", 0.6856, 0.4354, 0.6585], ["O", 0.264, 0.4332, 0.9513], ["Al", 0.1159, 0.2579, 0.8442], ["Hf", 0.8714, 0.7077, 0.8368], ["O", 0.3822, 0.8911, 0.9787], ["O", 0.5165, 0.81, 0.8554], ["O", 0.1749, 0.2343, 0.8943], ["O", 0.1042, 0.4445, 0.8459], ["O", 0.9712, 0.8593, 0.4535], ["Hf", 0.6461, 0.9569, 0.8523], ["O", 0.1023, 0.6761, 0.7069], ["Al", 0.0461, 0.695, 0.6538], ["Al", 0.6728, 0.8992, 0.5835], ["Hf", 0.8912, 0.9098, 0.9149], ["Al", 0.7494, 0.3436, 0.6997], ["O", 0.4636, 0.6054, 0.629], ["O", 0.5869, 0.0169, 0.5634], ["O", 0.8507, 0.7239, 0.7187], ["Hf", 0.4743, 0.477, 0.8423], ["O", 0.0411, 0.0066, 0.9013], ["O", 0.9283, 0.8049, 0.6474], ["Hf", 0.9511, 0.577, 0.7281], ["O", 0.7688, 0.7532, 0.4924], ["Hf", 0.7648, 0.8452, 0.7586], ["Al", 0.4818, 0.1723, 0.8467], ["O", 0.3556, 0.1597, 0.5807], ["O", 0.2583, 0.1084, 0.9538], ["O", 0.0165, 0.7032, 0.5311], ["O", 0.6319, 0.1349, 0.991], ["O", 0.9596, 0.2812, 0.8354], ["O", 0.0241, 0.187, 0.9641], ["O", 0.6657, 0.9764, 0.7897], ["Hf", 0.3511, 0.7696, 0.826], ["O", 0.5308, 0.1157, 0.6403], ["O", 0.2477, 0.5796, 0.5285], ["O", 0.8783, 0.1844, 0.5477], ["Al", 0.5939, 0.7217, 0.8944], ["Hf", 0.6562, 0.3908, 0.5256], ["O", 0.8932, 0.3613, 0.443], ["Al", 0.1154, 0.1205, 0.9278], ["Hf", 0.088, 0.9236, 0.8375], ["Al", 0.7563, 0.7951, 0.673], ["O", 0.6097, 0.2031, 0.8139], ["O", 0.0024, 0.2784, 0.6211], ["O", 0.3954, 0.226, 0.752], ["Al", 0.9418, 0.4556, 0.8359], ["Al", 0.3277, 0.7015, 0.6338], ["Hf", 0.8114, 0.5346, 0.6208], ["O", 0.8009, 0.0498, 0.8659], ["Al", 0.6605, 0.1445, 0.7624], ["O", 0.9534, 0.5599, 0.659], ["O", 0.4102, 0.8957, 0.4533], ["O", 0.628, 0.7985, 0.7132], ["O", 0.7321, 0.6811, 0.7938], ["O", 0.0361, 0.51, 0.4815], ["Al", 0.9338, 0.5599, 0.526], ["Hf", 0.1759, 0.4187, 0.528], ["O", 0.0966, 0.1063, 0.4593], ["O", 0.111, 0.0985, 0.8263], ["O", 0.8867, 0.0374, 0.4845], ["O", 0.5445, 0.7445, 0.9454], ["O", 0.3685, 0.0934, 0.8232], ["O", 0.3655, 0.6083, 0.8518], ["Hf", 0.1975, 0.7349, 0.5453], ["O", 0.1175, 0.2348, 0.5488], ["Al", 0.7259, 0.5186, 0.7806], ["Al", 0.7073, 0.6512, 0.533], ["O", 0.1112, 0.9061, 0.6979], ["O", 0.5478, 0.0714, 0.881], ["Hf", 0.253, 0.1121, 0.7787], ["O", 0.2542, 0.3983, 0.5843], ["Al", 0.6659, 0.0605, 0.6671], ["O", 0.9084, 0.2988, 0.7053], ["O", 0.7214, 0.2553, 0.4846], ["O", 0.8072, 0.4097, 0.8088], ["Hf", 0.3277, 0.2884, 0.9271], ["Hf", 0.9833, 0.258, 0.7619], ["Al", 0.5794, 0.5548, 0.664], ["O", 0.364, 0.7481, 0.5803], ["O", 0.0587, 0.4344, 0.7501], ["O", 0.6391, 0.2989, 0.7365], ["O", 0.6978, 0.6596, 0.6472], ["O", 0.7274, 0.5313, 0.9515], ["O", 0.3578, 0.4463, 0.7892], ["O", 0.8653, 0.5499, 0.8735], ["O", 0.8813, 0.3668, 0.9848], ["O", 0.8314, 0.6376, 0.5699], ["O", 0.4668, 0.2793, 0.9634], ["Hf", 0.216, 0.2397, 0.603], ["Hf", 0.0256, 0.1066, 0.5204], ["O", 0.1239, 0.631, 0.9803], ["O", 0.782, 0.9786, 0.9556], ["Hf", 0.7138, 0.0964, 0.5214], ["O", 0.5883, 0.0804, 0.7161], ["O", 0.5302, 0.4252, 0.4808], ["O", 0.2393, 0.3199, 0.4805], ["O", 0.8207, 0.1737, 0.776], ["Al", 0.9606, 0.9288, 0.6801], ["O", 0.9836, 0.8019, 0.8715], ["O", 0.3007, 0.0312, 0.7203], ["O", 0.0081, 0.0706, 0.6623], ["O", 0.7875, 0.3931, 0.5816], ["O", 0.606, 0.0355, 0.4745], ["O", 0.7948, 0.9391, 0.5505], ["O", 0.1915, 0.9173, 0.7826], ["O", 0.6068, 0.5663, 0.8786], ["O", 0.2319, 0.8012, 0.4913], ["O", 0.7391, 0.8039, 0.8818], ["O", 0.1762, 0.2858, 0.7935], ["Al", 0.156, 0.0644, 0.6926], ["O", 0.2142, 0.6713, 0.784], ["O", 0.9608, 0.8024, 0.9583], ["O", 0.0898, 0.1392, 0.7368], ["O", 0.7841, 0.5181, 0.5069], ["O", 0.7286, 0.3337, 0.8858], ["O", 0.577, 0.481, 0.7917], ["Al", 0.9239, 0.2028, 0.6603], ["Al", 0.9266, 0.3155, 0.5749], ["Hf", 0.919, 0.8525, 0.5138], ["O", 0.2345, 0.8528, 0.8604], ["Hf", 0.2238, 0.7994, 0.7351], ["O", 0.766, 0.1851, 0.662], ["O", 0.4255, 0.3139, 0.8712], ["O", 0.6184, 0.762, 0.5645], ["O", 0.6942, 0.9177, 0.6382], ["Al", 0.486, 0.7327, 0.7204], ["O", 0.3537, 0.7578, 0.6855], ["Hf", 0.7811, 0.2249, 0.8417], ["O", 0.6141, 0.6283, 0.4509], ["O", 0.0596, 0.9464, 0.5413], ["Hf", 0.4191, 0.1597, 0.6917]]}, "structure_after_r2scan": {"lattice_angstrom": [[11.106, 0.0, 0.0], [0.0, 11.106, 0.0], [0.0, 0.0, 31.931]], "sites_fractional": [["Si", 0.0156, 0.9921, 0.4278], ["Ge", 0.2137, 0.232, 0.4355], ["Si", 0.9805, 0.4655, 0.436], ["Ge", 0.2795, 0.7918, 0.4382], ["Si", 0.5047, 0.9829, 0.4378], ["Ge", 0.7625, 0.2674, 0.4313], ["Si", 0.5278, 0.5075, 0.4373], ["Ge", 0.7253, 0.7275, 0.4354], ["Si", 0.1133, 0.3694, 0.3892], ["Ge", 0.3859, 0.1273, 0.3982], ["Si", 0.1419, 0.8796, 0.387], ["Ge", 0.3736, 0.6175, 0.3996], ["Si", 0.6263, 0.3825, 0.3888], ["Ge", 0.8721, 0.1133, 0.3918], ["Si", 0.6212, 0.8714, 0.3907], ["Ge", 0.884, 0.6225, 0.396], ["Si", 0.9944, 0.2432, 0.3471], ["Ge", 0.2602, 0.0117, 0.347], ["Si", 0.0065, 0.75, 0.3495], ["Ge", 0.2468, 0.5001, 0.35], ["Si", 0.5021, 0.2522, 0.3493], ["Ge", 0.7436, 0.9955, 0.3471], ["Si", 0.4967, 0.7422, 0.35], ["Ge", 0.7539, 0.5066, 0.3473], ["Si", 0.1223, 0.125, 0.3043], ["Ge", 0.3778, 0.375, 0.3043], ["Si", 0.1223, 0.625, 0.3043], ["Ge", 0.3778, 0.875, 0.3043], ["Si", 0.6223, 0.125, 0.3043], ["Ge", 0.8778, 0.375, 0.3043], ["Si", 0.6223, 0.625, 0.3043], ["Ge", 0.8778, 0.875, 0.3043], ["Si", 0.0027, 0.0, 0.2609], ["Ge", 0.2472, 0.25, 0.2609], ["Si", 0.0027, 0.5, 0.2609], ["Ge", 0.2472, 0.75, 0.2609], ["Si", 0.5027, 0.0, 0.2609], ["Ge", 0.7472, 0.25, 0.2609], ["Si", 0.5027, 0.5, 0.2609], ["Ge", 0.7472, 0.75, 0.2609], ["Si", 0.1223, 0.375, 0.2174], ["Ge", 0.3778, 0.125, 0.2174], ["Si", 0.1223, 0.875, 0.2174], ["Ge", 0.3778, 0.625, 0.2174], ["Si", 0.6223, 0.375, 0.2174], ["Ge", 0.8778, 0.125, 0.2174], ["Si", 0.6223, 0.875, 0.2174], ["Ge", 0.8778, 0.625, 0.2174], ["Si", 0.0027, 0.25, 0.1739], ["Ge", 0.2472, 0.0, 0.1739], ["Si", 0.0027, 0.75, 0.1739], ["Ge", 0.2472, 0.5, 0.1739], ["Si", 0.5027, 0.25, 0.1739], ["Ge", 0.7472, 0.0, 0.1739], ["Si", 0.5027, 0.75, 0.1739], ["Ge", 0.7472, 0.5, 0.1739], ["Si", 0.1223, 0.125, 0.1304], ["Ge", 0.3778, 0.375, 0.1304], ["Si", 0.1223, 0.625, 0.1304], ["Ge", 0.3778, 0.875, 0.1304], ["Si", 0.6223, 0.125, 0.1304], ["Ge", 0.8778, 0.375, 0.1304], ["Si", 0.6223, 0.625, 0.1304], ["Ge", 0.8778, 0.875, 0.1304], ["Si", 0.0045, 0.9992, 0.086], ["Ge", 0.2441, 0.2526, 0.0867], ["Si", 0.9998, 0.5024, 0.0872], ["Ge", 0.2495, 0.7506, 0.0836], ["Si", 0.5033, 0.9973, 0.0882], ["Ge", 0.7441, 0.2523, 0.0889], ["Si", 0.4989, 0.5065, 0.0845], ["Ge", 0.7456, 0.749, 0.0847], ["Si", 0.1122, 0.3732, 0.0432], ["Ge", 0.386, 0.1313, 0.0473], ["Si", 0.1239, 0.8794, 0.0388], ["Ge", 0.3809, 0.6307, 0.0348], ["Si", 0.6235, 0.3791, 0.0444], ["Ge", 0.8754, 0.1274, 0.0471], ["Si", 0.6124, 0.8712, 0.0413], ["Ge", 0.8826, 0.6283, 0.0412], ["Si", 0.9691, 0.266, 0.0021], ["Ge", 0.2772, 0.002, 0.0001], ["Si", 0.0239, 0.7314, 0.9968], ["Ge", 0.2202, 0.512, 0.9987], ["Si", 0.5274, 0.2322, 0.0044], ["Ge", 0.7276, 0.0208, 0.0059], ["Si", 0.4764, 0.7865, 0.9899], ["Ge", 0.7696, 0.4789, 0.0004], ["O", 0.9416, 0.5847, 0.7976], ["O", 0.3831, 0.7823, 0.7636], ["O", 0.7655, 0.4836, 0.7296], ["O", 0.9873, 0.4514, 0.5566], ["Hf", 0.1605, 0.4846, 0.7932], ["Al", 0.4801, 0.6607, 0.5771], ["O", 0.7991, 0.936, 0.7065], ["O", 0.1493, 0.6974, 0.62], ["O", 0.8876, 0.8487, 0.7981], ["O", 0.5675, 0.5495, 0.551], ["O", 0.2195, 0.1626, 0.6604], ["Hf", 0.4535, 0.3846, 0.7418], ["O", 0.4122, 0.3368, 0.6839], ["Al", 0.4834, 0.1415, 0.5841], ["O", 0.4899, 0.5675, 0.7133], ["O", 0.5784, 0.2398, 0.5533], ["Al", 0.7164, 0.4779, 0.9005], ["O", 0.663, 0.4317, 0.6575], ["O", 0.2531, 0.4269, 0.9514], ["Al", 0.0948, 0.2521, 0.8444], ["Hf", 0.8502, 0.701, 0.8368], ["O", 0.3753, 0.8886, 0.9791], ["O", 0.497, 0.8025, 0.8556], ["O", 0.1595, 0.2277, 0.8937], ["O", 0.0811, 0.4383, 0.8459], ["O", 0.969, 0.8777, 0.4553], ["Hf", 0.6275, 0.9507, 0.8525], ["O", 0.0792, 0.6699, 0.7067], ["Al", 0.024, 0.6908, 0.6535], ["Al", 0.6494, 0.8988, 0.5839], ["Hf", 0.8786, 0.899, 0.916], ["Al", 0.7252, 0.339, 0.6987], ["O", 0.4415, 0.6012, 0.628], ["O", 0.5661, 0.0189, 0.5643], ["O", 0.8276, 0.7157, 0.7192], ["Hf", 0.4536, 0.4703, 0.8426], ["O", 0.0248, 0.0001, 0.9017], ["O", 0.9042, 0.7993, 0.648], ["Hf", 0.9282, 0.5694, 0.727], ["O", 0.7546, 0.7561, 0.4916], ["Hf", 0.7435, 0.8394, 0.7586], ["Al", 0.4601, 0.1655, 0.8464], ["O", 0.3288, 0.1557, 0.5791], ["O", 0.247, 0.1018, 0.9535], ["O", 0.9989, 0.7092, 0.5306], ["O", 0.6269, 0.1367, 0.9896], ["O", 0.938, 0.2743, 0.8349], ["O", 0.0166, 0.1846, 0.9644], ["O", 0.6422, 0.9694, 0.7898], ["Hf", 0.3319, 0.7626, 0.826], ["O", 0.5039, 0.1166, 0.6393], ["O", 0.2314, 0.5773, 0.5298], ["O", 0.8549, 0.1891, 0.5476], ["Al", 0.5758, 0.7162, 0.8948], ["Hf", 0.6392, 0.3907, 0.5248], ["O", 0.8935, 0.3517, 0.4463], ["Al", 0.1028, 0.1138, 0.9276], ["Hf", 0.0665, 0.9183, 0.8368], ["Al", 0.7329, 0.7913, 0.6732], ["O", 0.5866, 0.1969, 0.813], ["O", 0.9806, 0.2766, 0.6216], ["O", 0.3723, 0.221, 0.7513], ["Al", 0.9194, 0.4492, 0.835], ["Al", 0.3057, 0.6972, 0.6331], ["Hf", 0.7894, 0.5337, 0.6198], ["O", 0.7801, 0.0457, 0.8645], ["Al", 0.6371, 0.1387, 0.7615], ["O", 0.9314, 0.5556, 0.6582], ["O", 0.4028, 0.8881, 0.4528], ["O", 0.6056, 0.7933, 0.7135], ["O", 0.7101, 0.6744, 0.794], ["O", 0.0243, 0.5112, 0.4822], ["Al", 0.9168, 0.5652, 0.5262], ["Hf", 0.1556, 0.4181, 0.5283], ["O", 0.0891, 0.1038, 0.4558], ["O", 0.0895, 0.0933, 0.8261], ["O", 0.8493, 0.0398, 0.4889], ["O", 0.5336, 0.7411, 0.9464], ["O", 0.346, 0.0875, 0.8228], ["O", 0.3447, 0.6017, 0.8517], ["Hf", 0.1806, 0.7337, 0.5438], ["O", 0.0839, 0.2398, 0.5484], ["Al", 0.704, 0.5128, 0.7801], ["Al", 0.6896, 0.6531, 0.5323], ["O", 0.0893, 0.901, 0.697], ["O", 0.5263, 0.0636, 0.8803], ["Hf", 0.2311, 0.1074, 0.7781], ["O", 0.2307, 0.3926, 0.5852], ["Al", 0.6377, 0.0604, 0.6656], ["O", 0.8847, 0.2945, 0.705], ["O", 0.7055, 0.2567, 0.4841], ["O", 0.7878, 0.4025, 0.8069], ["Hf", 0.3131, 0.2799, 0.928], ["Hf", 0.9599, 0.2527, 0.7617], ["Al", 0.5564, 0.55, 0.6633], ["O", 0.3441, 0.748, 0.5805], ["O", 0.0364, 0.428, 0.7504], ["O", 0.6157, 0.2938, 0.7358], ["O", 0.6742, 0.6566, 0.6469], ["O", 0.7146, 0.5246, 0.9518], ["O", 0.3363, 0.4409, 0.7894], ["O", 0.8423, 0.5422, 0.8726], ["O", 0.8759, 0.3655, 0.9842], ["O", 0.8121, 0.6395, 0.5699], ["O", 0.4547, 0.2759, 0.9634], ["Hf", 0.1882, 0.2342, 0.6018], ["Hf", 0.9974, 0.1136, 0.5149], ["O", 0.1194, 0.6295, 0.9807], ["O", 0.7754, 0.9768, 0.956], ["Hf", 0.6949, 0.0963, 0.522], ["O", 0.5644, 0.0761, 0.7152], ["O", 0.5157, 0.4274, 0.4792], ["O", 0.2219, 0.3143, 0.4823], ["O", 0.7975, 0.167, 0.7751], ["Al", 0.9383, 0.924, 0.6797], ["O", 0.9656, 0.7938, 0.8707], ["O", 0.2772, 0.0273, 0.7195], ["O", 0.9839, 0.0667, 0.6625], ["O", 0.77, 0.3936, 0.5809], ["O", 0.5874, 0.0358, 0.4748], ["O", 0.7744, 0.9362, 0.5533], ["O", 0.1661, 0.9125, 0.7814], ["O", 0.5851, 0.5602, 0.8794], ["O", 0.2195, 0.7947, 0.4894], ["O", 0.7206, 0.7972, 0.8823], ["O", 0.1558, 0.2804, 0.7938], ["Al", 0.1324, 0.0599, 0.6921], ["O", 0.1927, 0.6651, 0.7838], ["O", 0.9522, 0.7947, 0.9588], ["O", 0.068, 0.1351, 0.7366], ["O", 0.7687, 0.5208, 0.5065], ["O", 0.7055, 0.3286, 0.8846], ["O", 0.5563, 0.4735, 0.7921], ["Al", 0.8998, 0.1991, 0.6597], ["Al", 0.9118, 0.3162, 0.574], ["Hf", 0.8988, 0.8622, 0.5136], ["O", 0.2135, 0.8464, 0.8589], ["Hf", 0.2012, 0.7932, 0.7347], ["O", 0.7416, 0.1817, 0.6617], ["O", 0.4075, 0.3073, 0.8713], ["O", 0.5966, 0.7623, 0.5636], ["O", 0.6683, 0.9159, 0.6391], ["Al", 0.4632, 0.7281, 0.7201], ["O", 0.3315, 0.7523, 0.6851], ["Hf", 0.7586, 0.2191, 0.8409], ["O", 0.6045, 0.6283, 0.4496], ["O", 0.0372, 0.9611, 0.5395], ["Hf", 0.3927, 0.1577, 0.6907]]}, "definitions": "The barrier for holes is the channel's valence edge less the insulator's, and that for electrons is the insulator's conduction edge less the channel's. By our own rule, the glass's valence edge passes over one filled level for every 20 anions, which in oxides usually puts it 0.2 to 0.7 eV under the highest, and with nitrogen can put it further. Its conduction edge passes over up to as many empty levels that are spread over fewer than ten atoms.", "run_times": ["r²SCAN and HSE06 on the channel's crystal in our DFT code (8 atoms): 40 s on 16 vCPUs (AMD EPYC).", "melt, quench and vibrations of the glass with PET-MAD, 6 runs (110 atoms): 1,183 to 3,055 s each on 4 vCPUs (AMD EPYC, Intel Xeon).", "r²SCAN relaxation of the glass in our DFT code, 6 runs (110 atoms): 103 to 421 s each on 16 vCPUs (AMD EPYC, Intel Xeon).", "levels of the glass in our DFT code, once with HSE06 and twice with dielectric-dependent PBE0, 6 runs (110 atoms): 289 to 497 s each on 16 vCPUs (AMD EPYC).", "melt and quench of the insulator on the channel with PET-MAD, 10 runs (236 atoms): 584 to 1,478 s each on 16 vCPUs (AMD EPYC, Intel Xeon).", "r²SCAN relaxation of the stack in our DFT code, 10 runs (236 atoms): 184 to 511 s each on 16 vCPUs (AMD EPYC, Intel Xeon)."]}